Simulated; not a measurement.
{"formula": "NiPd2Te6", "space_group": "P-31m", "property": "band gap", "method": {"name": "HSE06, without phonons or spin–orbit coupling, but for the values that name the coupling", "program": "dft", "known_error": "In our tests HSE06 closed several narrow gaps, of up to 0.3 eV, and an optical one of 0.75 eV. A zero can also be false where the real crystal has a lower symmetry."}, "notes": ["The calculation keeps the crystal's symmetry, so it could miss a gap that needs orbitals or charges to order, or atoms to pair."], "values": {"band_gap_eV": 0.0, "band_gap_with_spin_orbit_eV": 0.0}, "structure": {"cell": {"a": 6.917, "c": 5.194}, "sites": [["Ni", "1a", 0, 0, 0], ["Pd", "2c", "1/3", "2/3", 0], ["Te", "6k", 0.3205, 0, 0.2581]], "relaxed_in": "r²SCAN+rVV10", "starting_structure": "a guess, made by putting other elements into another crystal's structure, and relaxing or resizing it with learned potentials"}, "ground_state": {"method": "r²SCAN+rVV10", "program": "dft", "energy_above_hull_meV_per_atom": 3, "band_gap_eV": 0.0, "band_gap_with_spin_orbit_eV": 0.0, "magnetic_order": "none"}, "notes_on_the_results": {"notes": ["When HSE06 is made self-consistent with spin–orbit coupling, there is still no gap."]}, "run_times": {"this_property": ["HSE06 single point with band energies (9 atoms, 96 k-points, bands at 9 k-points): 48 s on 16 vCPUs (AMD EPYC).", "HSE06 single point (9 atoms, 96 k-points): 22 s on 16 vCPUs (AMD EPYC).", "r²SCAN+SOC single point with band energies (9 atoms, 175 k-points, with a search for the band edges over many further k-points): 19 s on 16 vCPUs (AMD EPYC).", "HSE06+SOC single point with band energies (9 atoms, 96 k-points, bands at 4 k-points): 5.5 min on 32 vCPUs (AMD EPYC).", "r²SCAN single point, 2 runs (9 atoms): 8 s (80 k-points) and 20 s (490 k-points) on 4 vCPUs (AMD EPYC).", "r²SCAN single point with band energies (9 atoms, 288 k-points, bands at 157 k-points): 10 s on 16 vCPUs (AMD EPYC).", "Together these used 3.4 vCPU-hours."]}}